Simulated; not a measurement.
{"formula": "Zr5Ni2Al", "space_group": "I4/mmm", "property": "Bader charges", "method": {"name": "r²SCAN, with Bader's analysis of the density", "program": "our DFT code", "known_error": "In our tests on over 100 crystals, our DFT code's and VASP's mean charges of an element differed by 0.01 e in the median, and by about 0.3 e at most, in perchlorates, where our DFT code's match a calculation with all the electrons."}, "notes": ["Sites are numbered by element in the order of the structure's list, and are given only where an element's atoms differ by 0.05 e or more.", "A Bader charge is not an oxidation state: in a salt it's usually smaller, and in an alloy it also counts how the atoms share the space.", "Our own script averages the atoms' charges, and gives any maximum of the density on a bond between two like atoms of a non-metal or metalloid to those atoms.", "Electrons between the atoms, as in an electride, count as an atom's unless the density has a maximum there."], "caution": "The crystal's structure or ground state is in some doubt; see the notes after the results.", "values": {"mean_charges_e": {"Zr": 0.77, "Ni": -1.34, "Al": -1.18}, "charges_of_unlike_sites_e": {"Zr1": 0.3, "Zr2": 0.89}, "mean_basin_volumes_Å3": {"Zr": 17.7, "Ni": 18.4, "Al": 23.7}}, "structure": {"cell": {"a": 4.372, "c": 15.587}, "sites": [["Zr", "2a", 0, 0, 0], ["Zr", "8g", 0, 0.5, 0.1405], ["Ni", "4e", 0, 0, 0.2471], ["Al", "2b", 0, 0, 0.5]], "relaxed_in": "r²SCAN", "starting_structure": "a calculated one from the Alexandria database"}, "ground_state": {"method": "r²SCAN", "program": "our DFT code", "energy_above_hull_meV_per_atom": 107, "magnetic_order": "antiferromagnetic"}, "notes_on_the_results": {"notes": ["The remaining notes are on the crystal's structure and ground state.", "DFT often gives a metal weak moments that the real one lacks, so this one's may not be real."]}, "run_times": {"this_property": ["Our DFT code, r²SCAN single point with Bader charges (16 atoms, 288 k-points, spin-polarised): 27 s on 16 vCPUs (AMD EPYC)."]}}